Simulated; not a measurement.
{"material": "amorphous Hf₇₁Al₂₉ oxynitride with 49% N", "nominal_atomic_percent": {"Al": 11.65, "Hf": 28.51, "N": 29.32, "O": 30.52}, "how_its_cells_were_made": "The learned potential PET-MAD-S 1.6 cooled 6 melts of about 102 atoms (starting temperature 4300 to 4500 K) at 95 to 290 K/ps, with its pressure corrected to DFT's, to 45% of their starting temperature, and then to 300 K in a few ps. VASP, in r²SCAN+rVV10 without spin, then relaxed each glass's atoms and volume at 0 K. Springs kept the hot anions from pairing. So fast a quench leaves more disorder than a real glass has, and the composition may really crystallise or unmix.", "cells": 6, "density": {"method": "The volume that VASP's r²SCAN+rVV10 gave after the learned potential's quench.", "known_error": "It was 4% from the measured density (root mean square) in 45 oxide glasses and dense films.", "g_per_cm3": 8.52}, "thermal_conductivity": {"method": "Calculated by the harmonic theory of Allen and Feldman, in r²SCAN+rVV10 without spin, by our plane-wave PAW DFT code. That relaxed each cell's atoms again at its volume, to 0.003 eV/Å, and found its force constants by perturbation theory, at 500 eV and Γ. They were interpolated to 4×4×4 wavevectors, with the long-ranged forces of the Born charges. A mode's diffusivity sums its couplings to the others by the heat flux, and we gave that sum's delta function a Gaussian's standard deviation of 1.2 to 1.3 meV, which is four spacings of the lower half of the modes. The modes have Bose–Einstein statistics, and the structure is frozen at every temperature. Anharmonicity, the long free paths of sound waves, any electrons' heat and a film's interfaces are left out.", "known_error": "It usually reads low, and it failed its check on films. For about 55 bulk oxide glasses at room temperature, it gave a median 0.8 of the measured value, and 0.65 to 1.1 for eight in ten. About a quarter of those were measured as diffusivities, which we multiplied by our own heat capacities. For 19 oxide and nitride films the median was 0.8 too, but that range was 0.5 to 1.6, and it predicted the changes between one laboratory's films no better than assuming none. In–Zn and In–Ga–Zn oxides read 0.45 to 0.75, and no oxide of Hf or Zr could be checked. Other temperatures are nearly unchecked, and the cold values can be much lower still, as Si₃N₄'s was at 100 K.", "numerical_tests": "In tests on three to fourteen oxide cells each, other k-points, a higher cutoff or HSE06 moved the value at 300 K by under 2%. Twice the atoms moved Al₂O₃'s by 2%, and SiO₂'s by −1 ± 8%. VASP's force constants, with our own sum, agreed within 3% in two cells.", "cautions": ["Some of these results are doubtful; see the notes after them."], "at_300_k_w_per_m_k": 0.778, "its_standard_error_over_the_cells": 0.01, "by_cell_at_300_k_w_per_m_k": {"1": 0.794, "2": 0.761, "3": 0.751, "4": 0.755, "5": 0.817, "6": 0.789}, "thermal_diffusivity_at_300_k_mm2_per_s": 0.319, "by_temperature_w_per_m_k": {"100 K": 0.358, "150 K": 0.501, "200 K": 0.619, "250 K": 0.71, "300 K": 0.778, "400 K": 0.866, "500 K": 0.917, "600 K": 0.948}, "notes_on_the_results": {"cautions": ["In cell 5, the Bragg reflections are near or over our limit for a glass, so there may be some crystalline order."]}}, "minimum_thermal_conductivity": {"method": "Cahill and Pohl's formula, for comparison, with the speeds of sound from Voigt's averages of VASP's r²SCAN+rVV10 elastic constants. For those a learned potential proposed how the ions follow a strain.", "known_error": "For about 75 oxides and nitrides, the value at 300 K was a median 1.0 times the measured one, and 0.7 to 1.6 for eight in ten. Such cells' Young's moduli average about a fifth under the measured ones, so the speeds are probably a tenth low.", "longitudinal_and_transverse_speeds_km_per_s": [5.3, 2.81], "at_300_k_w_per_m_k": 1.0, "at_high_temperature_w_per_m_k": 1.1}, "thermodynamics": {"method": "Our harmonic sums over the same r²SCAN+rVV10 modes of our DFT code, at constant volume.", "known_error": "They weren't checked against measurements. They leave out anharmonicity, expansion, the glass transition and the configurational entropy.", "heat_capacity_j_per_g_k": {"100 K": 0.115, "150 K": 0.172, "200 K": 0.22, "250 K": 0.258, "300 K": 0.287, "400 K": 0.324, "500 K": 0.346, "600 K": 0.36}, "vibrational_entropy_at_300_k_j_per_k_and_mole_of_atoms": 18.7, "zero_point_energy_mev_per_atom": 74.0}, "vibrations": {"method": "Our sums over the same harmonic r²SCAN+rVV10 modes and Allen–Feldman diffusivities of our DFT code, with the cells pooled. A participation ratio is 1 where all atoms share a mode's energy equally.", "known_error": "They weren't checked against measurements. In four cells of various glasses, VASP's wavenumbers agreed within about 5 cm⁻¹ (root mean square). So small a cell describes the lowest band poorly, and overstates a localised mode's participation ratio.", "columns": ["per cent of the modes", "their mean diffusivity in mm²/s", "per cent of the conductivity at 300 K", "their mean participation ratio at Γ", "per cent of the infrared intensity at Γ, by the Born charges of every cell"], "by_wavenumber_per_cm": {"0 to 50": [1.4, 0.949, 5.7, 0.11, 0.1], "50 to 100": [7.5, 0.454, 14.6, 0.2, 0.7], "100 to 150": [10.2, 0.337, 14.4, 0.22, 1.3], "150 to 200": [7.9, 0.291, 9.4, 0.27, 2.2], "200 to 250": [6.7, 0.239, 6.3, 0.31, 4.1], "250 to 300": [5.7, 0.242, 5.2, 0.32, 7.3], "300 to 350": [6.3, 0.287, 6.4, 0.32, 11.1], "350 to 400": [6.3, 0.302, 6.4, 0.31, 10.2], "400 to 450": [6.7, 0.322, 6.7, 0.33, 10.3], "450 to 500": [6.7, 0.312, 6.0, 0.32, 10.9], "500 to 550": [6.6, 0.294, 5.1, 0.32, 11.2], "550 to 600": [5.8, 0.278, 3.9, 0.29, 8.0], "600 to 650": [4.8, 0.292, 3.0, 0.28, 6.8], "650 to 700": [4.3, 0.29, 2.4, 0.28, 4.4], "700 to 750": [4.1, 0.27, 1.9, 0.24, 4.4], "750 to 800": [3.7, 0.254, 1.5, 0.19, 2.9], "800 to 850": [3.1, 0.202, 0.8, 0.14, 2.3], "850 to 900": [1.6, 0.124, 0.2, 0.08, 1.4], "900 to 950": [0.3, 0.029, 0.0, 0.02, 0.3], "950 to 1000": [0.2, 0.029, 0.0, 0.02, 0.3]}}, "dielectric_response": {"method": "Perturbation theory in r²SCAN+rVV10 by our DFT code, on a shifted 2×2×2 mesh, with the ions' part from the harmonic modes at Γ. One soft mode can dominate that part in a cell, so these are medians over every cell.", "known_error": "These weren't themselves checked against measurements. In 356 oxide cells both constants were a median 2% above those of a method in VASP, whose static constant erred by about 25% against measured oxides. That one was 1.6 to 1.8 times too high for five of nine films with much La or Zr, and only 0.4 to 0.6 of the four highest measured constants, those of Nb₂O₅, SrTa₂O₆, LaLuO₃ and a bismuth borate.", "electronic_dielectric_constant": 5.44, "static_dielectric_constant": 21.7, "mean_born_charges_e": {"Al": 2.94, "Hf": 4.74, "N": -3.14, "O": -2.54}}, "notes_on_the_results": {"remarks": ["1 of the 6 melts showed Bragg peaks at first, and ended amorphous only when cooled again, faster."]}, "run_times": ["r²SCAN+rVV10 relaxation, perturbation theory with a field and Allen–Feldman sums in our DFT code, 6 runs (100 to 102 atoms): 766 to 977 s each on 16 vCPUs (AMD EPYC)."]}